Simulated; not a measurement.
{"formula": "CdZnSn2Sb4", "space_group": "I-4", "property": "Seebeck coefficient against doping and temperature", "of": {"carriers": "holes"}, "method": {"name": "Boltzmann equation at a constant relaxation time, on HSE06's bands with spin–orbit coupling, as our own script fitted them to its levels and r²SCAN's", "program": "The DFT code and BoltzTraP2 26.3.1", "known_error": "In our tests on five undoped semimetals at 300 K, it had the wrong sign in two, and missed the measured coefficients by 8 to 79 μV/K, while it gave another, Fe₂VAl, a false gap of about 1 eV. In later tests with the DFT code on ScAs and WSi₂, whose bands overlap by over 1 eV, it had the right signs, and missed their small coefficients by up to 7 μV/K. In our tests on 16 doped crystals with gaps under 1 eV in r²SCAN, it missed 66 measured coefficients by 20 μV/K in the median, and nine in ten by under 70."}, "notes": ["BoltzTraP2 interpolated the bands from 212 k-points that symmetry leaves distinct, and misses further points near the edges by about 4 meV.", "The undoped values hang on the gap, and the coefficient above all on the assumption that electrons and holes have the same relaxation time. At 300 K they hold only for a perfect crystal, since a real one's defects can outnumber so few carriers.", "Each mass is that of one parabolic band with as many holes and the same conductivity or Seebeck coefficient. Those are of the holes alone, and count the undoped crystal's own among them.", "The values without an axis are for grains of all orientations side by side.", "While one sign of carrier conducts, the coefficient depends on how the relaxation time changes with energy, and not on its length. The second set of values has scattering in proportion to the density of states, which in doped crystals missed measurements by more, nearly always falling short, and sometimes had the wrong sign.", "Doping only moves the Fermi level in the static crystal's bands, which is crude at 10²¹ per cm³. Phonon drag and polarons are left out, and whether the crystal can be so doped or so heated isn't calculated."], "caution": "Some of these results are doubtful; see the notes after them.", "values": {"seebeck_coefficient_microvolt_per_K": null}, "structure": {"cell": {"a": 6.395, "c": 12.79}, "sites": [["Cd", "2a", 0, 0, 0], ["Zn", "2c", 0, 0.5, 0.25], ["Sn", "2b", 0, 0, 0.5], ["Sn", "2d", 0, 0.5, 0.75], ["Sb", "8g", 0.2356, 0.2612, 0.1295]], "relaxed_in": "r²SCAN+rVV10", "starting_structure": "a calculated one from the Open Quantum Materials Database"}, "ground_state": {"method": "r²SCAN+rVV10", "program": "dft", "energy_above_hull_meV_per_atom": 4, "magnetic_order": "none"}, "notes_on_the_results": {"notes": ["The fit to HSE06's levels misses by more than our check allows. So the figures are only a guide, and aren't counted as this crystal's values.", "The bands are r²SCAN's, corrected by a fit to HSE06's own levels at 59 k-points. Near the edges the fit misses a point that is left out of it by about 62 meV, on average.", "The bands have a gap of 0.16 eV, against next to no gap or overlap in r²SCAN with spin–orbit coupling.", "Within 0.3 eV of their top, the valence bands have maxima at Γ (one valley, shared by 2 bands).", "The undoped crystal's own electrons and holes change the coefficient by 10 μV/K or more up to 10¹⁸ per cm³ at 300 K, up to 10¹⁹ at 600 K and up to 10¹⁹ at 900 K, and the second set's often at heavier doping and lower temperature too. Those values, of which some even have their sign reversed, hang on the gap, and on giving electrons and holes the same relaxation time.", "A null Seebeck coefficient at one doping is where the Fermi level would lie over 0.5 eV beyond the gap, which wasn't calculated.", "The highest power factor is sought among the dopings of 10¹⁷ to 10²¹ per cm³ that give the coefficient the carriers' own sign, and leave the Fermi level within 0.5 eV of the gap. At 600 and 900 K it is still rising at one of those limits. At 600 and 900 K its coefficient is under 100 μV/K in size, so the carriers' own conduction of heat would leave a poor thermoelectric.", "The remaining notes are on the crystal's structure and ground state.", "In r²SCAN+rVV10, a gap as narrow as this crystal's is often half the real one, or less."]}, "run_times": {"this_property": ["r²SCAN single point, 2 runs (8 atoms): 11 s (32 k-points) and 42 s (432 k-points) on 4 vCPUs (AMD EPYC).", "r²SCAN single point with band energies (8 atoms, 200 k-points, bands at 146 k-points): 18 s on 16 vCPUs (AMD EPYC).", "r²SCAN single point with band energies, 2 runs (8 atoms, 200 k-points): 16 s (bands at 4 k-points) and 17 s (bands at 23 k-points) on 4 vCPUs (AMD EPYC).", "r²SCAN+SOC single point with band energies, 6 runs (8 atoms, 200 k-points): from 26 s (bands at 5 k-points) to 97 s (bands at 97 k-points) on 16 vCPUs (AMD EPYC), summing to 4.7 min.", "Gaussian-process model of a hybrid's correction to the bands, 5 runs: 1 to 2 s each on 4 vCPUs (AMD EPYC), summing to 8 s.", "HSE06+SOC single point with band energies, 4 runs (8 atoms, 16 k-points, light settings): from 3.1 min (bands at 12 k-points) to 5.0 min (bands at 18 k-points) on 16 vCPUs (AMD EPYC), summing to 16 min.", "BoltzTraP2, band interpolation and Boltzmann transport (8 atoms, 10 bands, 212 irreducible k-points): 8 s on 4 vCPUs (AMD EPYC).", "BoltzTraP2, band interpolation and search for valleys (8 atoms, 10 bands, 212 irreducible k-points): 6 s on 4 vCPUs (AMD EPYC).", "Together these used 5.6 vCPU-hours."]}}